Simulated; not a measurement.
{"formula": "Ag3ReCl2F6", "space_group": "C2/m", "property": "refractive index and optical absorption", "method": {"name": "r²SCAN by independent particles, moved to HSE06's gap, without excitons, local fields, phonons or spin–orbit coupling", "program": "dft", "known_error": "We have no test on magnets, and in our tests on 54 other crystals with direct gaps over 1.2 eV, it missed the refractive index measured below the gap by 3% on average."}, "notes": ["Spin–orbit coupling, which is left out, may change the gap and this spectrum.", "The onsets share the error of HSE06's gap. In our one test on a magnet of a 4d or 5d metal HSE06's gap was about 2 eV wider than the measured one, and in 44 magnetic insulators of 3d metals it missed by 0.7 eV on average.", "The remaining notes are on the crystal's structure and ground state.", "The magnetic orders were compared without spin–orbit coupling, which is strong on Re, and can change which is lowest.", "r²SCAN can choose the wrong magnetic order, or give one to a crystal that really has none."], "caution": "Some of these results are doubtful; see the notes after them.", "values": {"refractive_index_at_long_wavelengths": 1.94, "electronic_permittivity": 3.75, "refractive_index_at_589_nm": 1.96, "refractive_index_at_589_nm_by_polarisation": {"at 18° from a": 1.59, "along b": 2.21, "at 19° from c": 2.08}, "birefringence_at_long_wavelengths": 0.233, "birefringence_at_589_nm": 0.621, "abbe_number": null, "onset_of_direct_absorption_at_1_per_μm_eV": 1.48, "onset_above_band_gap_eV": 0.08, "onset_of_direct_absorption_at_10_per_μm_eV": 1.64, "direct_absorption_at_589_nm_per_μm": 21, "efficiency_of_an_ideal_solar_cell_0.5_μm_thick_by_direct_absorption_percent": 25.6}, "structure": {"cell": {"a": 13.47, "b": 7, "c": 4.514, "beta": 91.01}, "sites": [["Ag", "2a", 0, 0, 0], ["Ag", "4f", 0.25, 0.25, 0.5], ["Re", "2d", 0, 0.5, 0.5], ["Cl", "4i", 0.1789, 0, 0.1715], ["F", "4i", 0.3821, 0, 0.726], ["F", "8j", 0.0626, 0.3069, 0.7313]], "relaxed_in": "r²SCAN", "starting_structure": "a calculated one from the Alexandria database"}, "ground_state": {"method": "r²SCAN", "program": "dft", "energy_above_hull_meV_per_atom": 5, "magnetic_order": "antiferromagnetic"}, "notes_on_the_results": {"notes": ["Every transition is moved up by 1.10 eV, which makes the least direct gap 1.48 eV, as in HSE06. The band gap in HSE06 is 1.41 eV, and without phonons nothing is absorbed between the two.", "The transition across r²SCAN's least direct gap is forbidden or nearly so: its Kane energy 2|p|²/m is under 0.01 eV. No transition at that point up to 3.0 eV higher has a mean Kane energy of 1 eV.", "Some polarisation reaches 1 per μm at 1.48 eV, and at 1.91 eV all of them do, a spread of 0.43 eV. The first polarisation lies along b and the last along b, 0° apart. In between, the strongest absorption falls back to 0.61 per μm, at 1.76 eV.", "Up to 8 eV, the mean ε₂, smoothed by 0.1 eV, has 6 peaks, of which the lowest in energy and the most prominent are 1.1 at 1.6 eV, 3.0 at 2.1 eV, 1.1 at 3.0 eV and 3.4 at 7.5 eV.", "Light of 589 nm lies above the direct gap, so the index there is the real part of a complex one, which we haven't tested and which can change fast with the wavelength. The mean index doesn't rise from 656 nm to 486, where it is 2.35 and 1.61, so it has no Abbe number.", "Sunlight (AM1.5G) offers 32.6 mA/cm² above the band gap of 1.41 eV, of which a film 500 nm thick on a mirror, with no reflection at its front, absorbs 25.2 by direct transitions. With only the radiative loss of a perfect absorber with that gap, a film's efficiency would be 25.6%. That is as uncertain as the absorption near the edge.", "The shift exceeds the gap that it corrects, so the strength of the absorption near the edge is uncertain. Where that absorption is strong, the index is uncertain too, even at long wavelengths. In a magnet one shift for all transitions is crude, and those within an ion's own shell, which colour many such crystals, are missing. If p, d or f levels of Re form a band edge, spin–orbit coupling mixes them, which can brighten a weak or forbidden transition, though not one that parity forbids, and can shrink the spread between polarisations.", "The remaining notes are on the crystal's structure and ground state.", "Without a U, the gap in r²SCAN of a compound with moments on an open d shell can be several times too narrow."]}, "run_times": {"this_property": ["HSE06 single point with band energies (24 atoms, 18 k-points, bands at 5 k-points, spin-polarised): 83 s on 16 vCPUs (AMD EPYC).", "r²SCAN single point with independent-particle optics (24 atoms, 96 k-points, 24-point k-mesh for the optics, 223 bands, k·p interpolation between the k-points, spin-polarised): 89 s on 16 vCPUs (Intel Xeon).", "r²SCAN single point with independent-particle optics (24 atoms, 96 k-points, 1 k-point for the optics, 39 empty bands, spin-polarised): 67 s on 16 vCPUs (Intel Xeon).", "Together these used 64 vCPU-minutes."]}}